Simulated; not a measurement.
{"property": "migration barrier of a dopant or an impurity", "host": "SiO2", "host_structure": "α-quartz", "guest": "Fe", "defect": "interstitial Fe", "charge": 1, "unpaired_electrons": 3, "choice_of_charge": "A rough first look in r²SCAN tried the charges +3, +2, +1 and 0. This one was taken as the lowest of those over part of the gap. It needn't be the stable one at a given Fermi level.", "definition": "The highest point of the lowest path that was found on which the guest can travel without end in at least one direction, counted from the defect's lowest form (a form is a relaxed local minimum), at a fixed charge and spin. As for diffusion in equilibrium, the path needn't pass through that form, though a guest that starts there has to get out of it first. The guest may take a host atom's site while that atom stays beside it (within 3.3 Å for the lowest form, unless the path has a lower one, and about 4.7 Å on the way, or 0.3 Å more in the larger cell). It leaves out the energy to form the defect, and any trapping at others.", "method": "Plane-wave PAW DFT in our DFT code, on the host's r²SCAN lattice, with the supercell fixed and all atoms free. Forms were relaxed from many starts and joined by climbing-image elastic bands, in r²SCAN at 420 eV, in 72 sites with one mean-value k-point. The search then went on from its low forms and hops in 243 sites with the Γ point. In all it took 70 relaxations and 32 bands in r²SCAN. r²SCAN's barrier is from single points on the deciding structures, at 520 eV with one mean-value k-point. HSE06's adds to each of those the change from r²SCAN to HSE06 in the 72-site cell, where both relaxed the forms and the bands. HSE06 had no search of its own. The number of unpaired electrons was held, and a path on which it changes could be lower. A charged cell has a uniform background, and no correction, which would nearly cancel in a barrier. There is no zero-point, thermal, spin–orbit or added dispersion term.", "known_errors": "Against measured barriers of interstitials, r²SCAN missed 13 in covalent semiconductors, mostly silicon, by 0.11 eV on average (at worst 0.75 too low); 5 of H, Li and He in TiO₂, SnO₂ and In₂O₃ by 0.42 eV on average (at worst 1.15 too low); and 10 loosely measured ones, most in nitrides, by 0.43 eV on average (at worst 1.15 too low). HSE06 did about as well. None was of a halogen or in HfO₂, ZrO₂ or Al₂O₃, and a measured barrier can include trapping or be along a harder direction. The search can miss a lower form or path. A second one, with other random starts and twice the effort, moved 3 of 97 barriers by over 0.1 eV. VASP, on the same structures, came within 0.02 eV of 18 r²SCAN barriers of closed-shell defects in hosts with a gap, on average, and 0.11 at worst.", "migration_barrier_eV": {"r2SCAN": 0.17, "HSE06": 0.13}, "r2SCAN_barrier_is_for_travel": "along [0 0 1]", "directions": {"about": "These are r²SCAN's as relaxed, and those by extent count from form A. Directions and planes are in the conventional cell, and stand for their equivalents, which together may span more dimensions than one path does. All but the lowest had a lighter search, and so are upper bounds.", "r2SCAN_barriers_by_extent_of_travel_eV": {"along [0 0 1]": 0.17, "in all three dimensions": 0.98}}, "path": {"about": "Structures and energies here are r²SCAN's as relaxed, before the final single points, and energies count from form A. A letter stands for all of a form's copies by symmetry, and a hop may be taken either way. Up to five of the lowest forms are listed, with those on the path. Other atoms than those named may lie well off their sites.", "forms": {"A": {"r2SCAN_energy_eV": 0.0, "is": "Fe between the sites. Nearest to the guest are 4 O at 2.10 Å."}, "B": {"r2SCAN_energy_eV": 0.34, "is": "Fe between the sites. Nearest to the guest are 6 O at 2.18 to 2.39 Å and 2 Si at 2.57 Å."}, "C": {"r2SCAN_energy_eV": 0.75, "is": "Fe between the sites. Nearest to the guest are 2 O at 2.02 Å and 2 O at 2.27 to 2.28 Å."}}, "hops": [{"hop": 1, "between": ["A", "A"], "largest_moves": "Fe by 1.8 Å", "r2SCAN_energies_along_it_eV": [0.0, 0.11, 0.17, 0.12, 0.0], "is_the_highest": true, "its_moments_or_occupations_change_on_the_way": true}], "a_sequence_of_hops_that_repeats": [1], "at_the_highest_saddle": "Nearest to the guest are 2 O at 2.05 Å and 4 O at 2.36 to 2.54 Å."}, "r2SCAN_as_relaxed_by_sites_in_the_supercell_eV": {"72": 0.16, "243": 0.17, "72, for the larger cell's form and saddle": 0.16}, "structures": {"about": "The cells are the host's r²SCAN ones. The atoms are those within 4.5 Å of the guest, in Å from it, as r²SCAN relaxed them. The saddle needn't lie beside the lowest form.", "space_group": "P3_221 (154)", "conventional_cell_ang": [[4.921, 0.0, 0.0], [-2.46, 4.262, 0.0], [0.0, 0.0, 5.416]], "supercell_ang": [[-7.381, 12.785, 0.0], [-7.381, -12.785, 0.0], [0.0, 8.523, 16.249]], "lowest_form": ["Fe 0.00 0.00 0.00", "O 0.27 -1.77 -1.09", "O 1.40 -1.11 1.09", "O 0.10 1.99 -0.65", "O -1.77 0.91 0.65", "Si 1.36 -2.35 0.00", "Si -1.36 2.36 0.00", "Si -1.22 -1.94 -1.81", "Si 2.29 0.08 1.82", "O -1.66 -0.52 -2.43", "O 1.29 1.19 2.43", "Si -2.70 0.17 1.81", "Si 1.21 2.42 -1.81", "O -2.22 -2.43 -0.66", "O 3.22 0.71 0.66", "O -1.70 -0.47 2.91", "O 1.26 1.24 -2.90", "O 2.78 -2.54 -0.69", "O 0.81 -3.67 0.69", "O -1.25 3.42 1.18", "O -2.34 2.80 -1.17", "O -3.57 -0.97 1.09", "O 2.62 2.61 -1.08", "O -1.11 -2.96 2.39", "O 3.12 -0.52 -2.39", "Si -1.20 -1.86 3.58", "Si 2.22 0.12 -3.57", "Si -3.68 -2.14 -0.02", "Si 3.70 2.12 0.02", "O -1.12 -3.02 -2.99", "O 3.18 -0.53 3.00", "Si -2.63 0.10 -3.59", "Si 1.24 2.34 3.59"], "highest_saddle": ["Fe 0.00 0.00 0.00", "O 0.22 2.02 0.31", "O 0.22 -2.02 -0.30", "O -1.67 -0.72 -1.52", "O -1.67 0.72 1.52", "O 1.23 1.11 -1.93", "O 1.23 -1.11 1.93", "Si -1.29 -2.20 -0.94", "Si -1.29 2.20 0.95", "Si 1.28 2.38 -0.91", "Si 1.28 -2.39 0.91", "Si 2.19 0.00 -2.67", "Si 2.19 0.00 2.68", "O -2.27 2.64 -0.23", "O -2.27 -2.64 0.24", "O 3.12 -0.63 -1.51", "O 3.12 0.63 1.51", "O 1.24 -1.14 -3.31", "O 1.24 1.14 3.31", "Si -2.63 -0.04 -2.67", "O 2.73 2.55 -0.26", "O 2.73 -2.56 0.27", "Si -2.63 0.04 2.67", "O -1.24 -3.24 -2.14", "O -1.24 3.24 2.15", "O 0.79 3.72 -1.63", "O 0.79 -3.72 1.64", "O -3.53 1.09 -1.97", "O -3.53 -1.09 1.97", "O -1.70 0.60 -3.82", "O -1.70 -0.60 3.82", "Si 3.71 -2.02 -0.91", "Si 3.71 2.01 0.92", "Si -3.71 2.27 -0.89", "Si -3.71 -2.28 0.89"]}, "warnings_in_any_run_including_those_set_aside": {"cutoff_below_recommended": "The cutoff of 420 eV is below the recommended 500 eV.", "changed_orbitals": "An atom's p, d or f electrons moved to other orbitals or atoms between two SCF runs.", "changed_spin": "The magnetic moment of an atom or the cell changed by 0.2 Bohr magnetons between two SCF runs.", "neb_electronic_states": "The barrier may be based on energies from two different electronic states.", "neb_end_point": "The last end point is at least 0.334 eV higher than another geometry on the same side of the energy maximum, so the barrier from this end point is underestimated."}, "run_times": ["a first look at one charge, with several r²SCAN relaxations side by side, in our DFT code (73 atoms): 496 s on 16 vCPUs (AMD EPYC).", "a stretch of the search, which is many r²SCAN relaxations and elastic bands, in our DFT code, 3 runs (73 to 244 atoms): 1,242 to 6,055 s each on 16 vCPUs (AMD EPYC).", "r²SCAN single point, in our DFT code, 4 runs (73 atoms): 17 to 23 s each on 16 vCPUs (AMD EPYC).", "r²SCAN single point, at the higher cutoff and on the finer mesh, in our DFT code, 3 runs (244 atoms): 100 to 190 s each on 16 vCPUs (AMD EPYC).", "relaxations in r²SCAN and then in HSE06, in our DFT code (73 atoms): 160 s on 16 vCPUs (AMD EPYC).", "elastic bands in r²SCAN and then in HSE06, with their ends' relaxations, in our DFT code, 2 runs (73 atoms): 913 to 1,375 s each on 16 vCPUs (AMD EPYC).", "HSE06 single point, in our DFT code (73 atoms): 80 s on 16 vCPUs (AMD EPYC)."]}